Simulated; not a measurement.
{"formula": "ZrCo4Al", "space_group": "F-43m", "property": "plasma frequency and Fermi velocity", "method": {"name": "r²SCAN", "program": "The DFT code and BoltzTraP2 26.3.1", "known_error": "In our tests on 28 metals, its plasma frequencies missed the measured ones by 13% in the median and were mostly too high, most of all in the magnets Fe and FeSn, at 1.7 and 2.6 times the measured."}, "notes": ["BoltzTraP2 interpolated the bands from 560 irreducible k-points. The sums over the Fermi surface are at 300 K, without spin–orbit coupling. The plasma frequency is Drude's, unscreened. All electrons are taken to have one mean free path λ, which isn't calculated. Correlations that make electrons heavier are left out.", "These are the figures of the magnetic order that is given, and can change much with that order.", "The remaining notes are on the crystal's structure and ground state.", "r²SCAN puts the magnetic metals Cr, Fe and Co too low in energy beside many of their compounds, so one that has been made can seem unstable, most of all where that element is among its competing phases.", "r²SCAN can give a metal moments that are too large, or that the real one lacks, and can choose the wrong order."], "structure": {"cell": {"a": 6.787}, "sites": [["Zr", "4a", 0, 0, 0], ["Co", "16e", 0.6252, 0.6252, 0.6252], ["Al", "4c", 0.25, 0.25, 0.25]], "relaxed_in": "r²SCAN", "starting_structure": "a calculated one from the Materials Project"}, "values": {"plasma_frequency_eV": 3.3, "rms_fermi_velocity_1e5_m_per_s": 2.15, "resistivity_times_mean_free_path_1e-16_ohm_m2": 10.7, "spin_polarisation_of_current_percent": 11}, "ground_state": {"method": "r²SCAN", "program": "dft", "energy_above_hull_meV_per_atom": 79, "magnetic_order": "ferromagnetic"}, "notes_on_the_results": {"notes": ["The mean plasma frequency is 2.46 eV for the majority spin and 2.20 eV for the minority spin, which add in squares. In these sums the two spins have 0.27 and 0.90 states per eV and atom, with root-mean-square velocities of 3.31 and 1.64 × 10⁵ m/s. With one relaxation time, the current's spin polarisation is 11%, in favour of the majority spin."]}, "run_times": {"this_property": ["r²SCAN single point with band energies, 2 runs (6 atoms, 12×12×12 k-mesh, spin-polarised): 38 s (bands at 104 k-points) and 47 s (bands at 45 k-points) on 4 vCPUs (Intel Xeon).", "r²SCAN single point with band energies, 5 runs (6 atoms, 12×12×12 k-mesh, spin-polarised): from 9 s (bands at 220 k-points) to 18 s (bands at 320 k-points) on 16 vCPUs (AMD EPYC), summing to 65 s.", "BoltzTraP2, band interpolation and Boltzmann transport, 4 runs (6 atoms, 12 bands): from 8 s (45 irreducible k-points) to 15 s (560 irreducible k-points) on 4 vCPUs (AMD EPYC), summing to 42 s.", "Together these used 26 vCPU-minutes."]}}